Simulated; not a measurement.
{"formula": "Ti3Rh5Pd", "space_group": "P6_3/mcm", "property": "plasma frequency and Fermi velocity", "method": {"name": "r²SCAN", "program": "The DFT code and BoltzTraP2 26.3.1", "known_error": "In our tests on 28 metals, its plasma frequencies missed the measured ones by 13% in the median and were mostly too high, most of all in the magnets Fe and FeSn, at 1.7 and 2.6 times the measured."}, "notes": ["BoltzTraP2 interpolated the bands from 468 irreducible k-points. The sums over the Fermi surface are at 300 K, without spin–orbit coupling. The plasma frequency is Drude's, unscreened. All electrons are taken to have one mean free path λ, which isn't calculated. Correlations that make electrons heavier are left out."], "values": {"plasma_frequency_eV": 3.03, "rms_fermi_velocity_1e5_m_per_s": 2.79, "resistivity_times_mean_free_path_1e-16_ohm_m2": 16.3, "lowest_plasma_frequency_eV": 2.63, "highest_plasma_frequency_eV": 3.7, "resistivity_times_mean_free_path_along_best_axis_1e-16_ohm_m2": 10.3, "resistivity_times_mean_free_path_along_worst_axis_1e-16_ohm_m2": 23.1}, "structure": {"cell": {"a": 7.461, "c": 5.376}, "sites": [["Ti", "6g", 0.344, 0, 0.25], ["Rh", "4d", "1/3", "2/3", 0], ["Rh", "6g", 0.6705, 0, 0.25], ["Pd", "2b", 0, 0, 0]], "relaxed_in": "r²SCAN", "starting_structure": "a calculated one from the Alexandria database"}, "ground_state": {"method": "r²SCAN", "program": "dft", "energy_above_hull_meV_per_atom": 59, "magnetic_order": "none"}, "notes_on_the_results": {"notes": ["The plasma frequency is 2.63 eV in the ab plane and 3.70 along c, with a root mean square of 3.03. On their own k-mesh, these sums have 0.65 states per eV and atom at the Fermi level.", "The resistivity times λ is 23.1 × 10⁻¹⁶ Ω m² in the ab plane and 10.3 along c, with a harmonic mean of 16.3."]}, "run_times": {"this_property": ["r²SCAN single point with band energies, 7 runs (18 atoms, 216 k-points): from 16 s (bands at 40 k-points) to 95 s (bands at 468 k-points) on 16 vCPUs (Intel Xeon), summing to 6.3 min.", "BoltzTraP2, band interpolation and Boltzmann transport, 4 runs (18 atoms): from 3 s (11 bands, 40 irreducible k-points) to 8 s (12 bands, 468 irreducible k-points) on 4 vCPUs (AMD EPYC), summing to 19 s.", "Together these used 1.7 vCPU-hours."]}}